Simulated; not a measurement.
{"material": "amorphous Al₀.₅Hf₀.₅O₁.₂₇N₀.₃₂ on Si", "family": "amorphous insulators on silicon, germanium and other cubic channels", "design": {"channel": "Si", "host": "Hf", "guest": "Al", "share": 0.5, "nitrogen": 0.2}, "what": "one periodic stack of amorphous Al₀.₅Hf₀.₅O₁.₂₇N₀.₃₂ and Si(001), with two interfaces", "formula": "Al24Hf24N18O73Si88", "method": "A stack is periodic, with two abrupt interfaces on Si(001), and has no native oxide, interlayer, hydrogen or fixed charge. The insulator has just enough extra anions to take the electrons of the faces' cut bonds. The insulator was melted and quenched between the faces by the learned potential PET-MAD, with every mass set to 25 u, under restraints that keep the channel whole, its back bonds free of anions, the anions apart and the film unpolarised. Then r²SCAN relaxed it for up to about eight steps at one k-point, with the channel's inner planes held, and lined up the two sides by the potentials at their atoms. The insulator's edges are medians over 6 cells of the glass alone, which PET-MAD quenched and r²SCAN relaxed. They are from PBE0 with 1/ε∞ of exact exchange, in one snapshot of PET-MAD's zero-point and 300 K vibrations. The channel's edges are HSE06's at r²SCAN's lattice, with the valence edge raised as spin–orbit coupling raises r²SCAN's. The code is our DFT code, but for the channel's lattice and spin–orbit shift and the glass's ε∞, which are VASP's.", "check_against_measurements": {"summary": "This method failed its check, against internal photoemission from one group on 12 channels and photoemission from seven groups on silicon. Between channels, a change in the insulator's conduction edge over the channel's valence edge was 0.68 eV off (root mean square), where 0.5 was allowed and predicting no change gives 0.70. A change of insulator was 0.69 eV off for electrons, against 0.64, and 0.87 for holes, against 0.92. Without silica, both were about twice as far off as predicting no change. Against internal photoemission, the conduction edges of insulators other than silica lay 0.5 eV too low on silicon, on average, and 0.5 eV too high on germanium. Barriers for holes were 0.7 eV too high on average, and Al₂O₃'s and HfO₂'s on silicon 0.9 to 2.3 eV too high. Nine of the alloy channels weren't compared, SiGe among them. The channel's gap, which the barrier for electrons subtracts, is unchecked, as are the density, the permittivity and the bonds.", "properties": {}}, "caveats": ["The potential feels no long-range field, and it sets where the ions near the interface end up, and so the interface's dipole. Melting eight pairs again in r²SCAN moved their mean barriers by up to 0.7 eV, and the standard errors leave that out.", "A stack has a gap if r²SCAN gives it over 0.3 eV at its one k-point. The others are averaged in, and the mean is unsound if they are the majority.", "By our own rule, a cell is partly crystallised if its cations' strongest Bragg peak is over half a perfect crystal's. Glassy ones have 0.15 to 0.4 of it, and some lie between.", "The hybrid's gaps of these glasses can miss those of real films by about 2 eV either way. Silica's is 9.9 eV against a measured 8.9 (Afanas'ev and Stesmans, 2000)."], "against_photoemission": "This very pair wasn't compared. In the check's Al₂Hf₂O₇ on Si, the insulator's conduction edge over the channel's valence edge is 0.76 eV below one group's measured value, and the barrier for holes is 1.77 eV above one group's measured value. Nitrogen moves the valence edge, and this design may miss by another amount.", "this_stack": {"electron_barrier_ev": 1.108, "hole_barrier_ev": 3.287, "r2scan_gap_at_one_k_point_ev": 1.093}, "mean_of_all_stacks": {"electron_barrier_ev": 1.134, "hole_barrier_ev": 3.261, "percent_with_a_gap": 80.0}, "partly_crystallised": false, "strongest_bragg_peak_of_the_cations": 0.308, "mean_atom_of_the_channel_faces": {"bonds_to_insulator_anions": 2.0, "bonds_to_insulator_cations": 0.0, "bonds_along_the_face": 0.0, "share_with_under_four_bonds": 0.0}, "largest_force_left_ev_angstrom": 0.058, "quench_ps": 13.8, "structure_from_learned_potential": {"lattice_angstrom": [[10.88, 0.0, 0.0], [0.0, 10.88, 0.0], [0.0, 0.0, 30.261]], "sites_fractional": [["Si", 0.9753, 0.9757, 0.4479], ["Si", 0.2742, 0.2761, 0.4435], ["Si", 0.0218, 0.5035, 0.4575], ["Si", 0.2252, 0.7361, 0.4547], ["Si", 0.5266, 0.0158, 0.4526], ["Si", 0.7322, 0.2156, 0.4589], ["Si", 0.4852, 0.4703, 0.4515], ["Si", 0.7625, 0.7765, 0.4511], ["Si", 0.1283, 0.3846, 0.4025], ["Si", 0.3846, 0.1238, 0.4057], ["Si", 0.1222, 0.8699, 0.4052], ["Si", 0.3784, 0.628, 0.4105], ["Si", 0.6297, 0.3628, 0.4086], ["Si", 0.8726, 0.1266, 0.4065], ["Si", 0.6301, 0.8821, 0.4032], ["Si", 0.8751, 0.6198, 0.412], ["Si", 0.0003, 0.2522, 0.3609], ["Si", 0.2519, 0.9998, 0.3617], ["Si", 0.9957, 0.7433, 0.3613], ["Si", 0.2552, 0.5097, 0.3599], ["Si", 0.5038, 0.2494, 0.3598], ["Si", 0.7534, 0.004, 0.3586], ["Si", 0.5001, 0.7522, 0.3619], ["Si", 0.7514, 0.4968, 0.3636], ["Si", 0.125, 0.125, 0.3146], ["Si", 0.375, 0.375, 0.3146], ["Si", 0.125, 0.625, 0.3146], ["Si", 0.375, 0.875, 0.3146], ["Si", 0.625, 0.125, 0.3146], ["Si", 0.875, 0.375, 0.3146], ["Si", 0.625, 0.625, 0.3146], ["Si", 0.875, 0.875, 0.3146], ["Si", 0.0, 0.0, 0.2696], ["Si", 0.25, 0.25, 0.2696], ["Si", 0.0, 0.5, 0.2696], ["Si", 0.25, 0.75, 0.2696], ["Si", 0.5, 0.0, 0.2696], ["Si", 0.75, 0.25, 0.2696], ["Si", 0.5, 0.5, 0.2696], ["Si", 0.75, 0.75, 0.2696], ["Si", 0.125, 0.375, 0.2247], ["Si", 0.375, 0.125, 0.2247], ["Si", 0.125, 0.875, 0.2247], ["Si", 0.375, 0.625, 0.2247], ["Si", 0.625, 0.375, 0.2247], ["Si", 0.875, 0.125, 0.2247], ["Si", 0.625, 0.875, 0.2247], ["Si", 0.875, 0.625, 0.2247], ["Si", 0.0, 0.25, 0.1798], ["Si", 0.25, 0.0, 0.1798], ["Si", 0.0, 0.75, 0.1798], ["Si", 0.25, 0.5, 0.1798], ["Si", 0.5, 0.25, 0.1798], ["Si", 0.75, 0.0, 0.1798], ["Si", 0.5, 0.75, 0.1798], ["Si", 0.75, 0.5, 0.1798], ["Si", 0.125, 0.125, 0.1348], ["Si", 0.375, 0.375, 0.1348], ["Si", 0.125, 0.625, 0.1348], ["Si", 0.375, 0.875, 0.1348], ["Si", 0.625, 0.125, 0.1348], ["Si", 0.875, 0.375, 0.1348], ["Si", 0.625, 0.625, 0.1348], ["Si", 0.875, 0.875, 0.1348], ["Si", 0.9948, 0.0031, 0.0885], ["Si", 0.2452, 0.2534, 0.0881], ["Si", 0.9895, 0.5117, 0.0895], ["Si", 0.2418, 0.7558, 0.0908], ["Si", 0.4951, 0.0013, 0.0905], ["Si", 0.7451, 0.2525, 0.0907], ["Si", 0.4945, 0.5009, 0.0897], ["Si", 0.7477, 0.7529, 0.0872], ["Si", 0.1081, 0.3805, 0.0468], ["Si", 0.3677, 0.1197, 0.044], ["Si", 0.1171, 0.8765, 0.0431], ["Si", 0.3575, 0.622, 0.0479], ["Si", 0.6121, 0.3684, 0.0452], ["Si", 0.8643, 0.1263, 0.0448], ["Si", 0.6144, 0.8759, 0.0443], ["Si", 0.87, 0.6346, 0.0376], ["Si", 0.9662, 0.2754, 0.0019], ["Si", 0.2609, 0.976, 0.9983], ["Si", 0.022, 0.7475, 0.9895], ["Si", 0.2101, 0.5228, 0.0025], ["Si", 0.5112, 0.2186, 0.9992], ["Si", 0.7238, 0.0176, 0.9996], ["Si", 0.4611, 0.7636, 0.0056], ["Si", 0.7535, 0.475, 0.0024], ["Hf", 0.9129, 0.0994, 0.7165], ["N", 0.0118, 0.8057, 0.9342], ["O", 0.4335, 0.2587, 0.9566], ["O", 0.2598, 0.2451, 0.6228], ["O", 0.0951, 0.2396, 0.5681], ["Hf", 0.8655, 0.6853, 0.5904], ["O", 0.243, 0.842, 0.8814], ["O", 0.835, 0.9139, 0.866], ["Al", 0.6012, 0.9034, 0.6157], ["O", 0.1187, 0.629, 0.9763], ["Al", 0.9071, 0.4491, 0.6591], ["O", 0.7205, 0.1427, 0.7137], ["Al", 0.7941, 0.5602, 0.9095], ["O", 0.4306, 0.1184, 0.766], ["O", 0.9308, 0.3783, 0.6067], ["O", 0.8605, 0.376, 0.988], ["O", 0.1316, 0.2042, 0.8063], ["O", 0.043, 0.6942, 0.8383], ["O", 0.9683, 0.817, 0.6412], ["N", 0.813, 0.2488, 0.5074], ["Al", 0.6153, 0.6295, 0.5271], ["Hf", 0.4197, 0.8347, 0.9155], ["Al", 0.1325, 0.1637, 0.9221], ["Hf", 0.0853, 0.6216, 0.8972], ["O", 0.5607, 0.9732, 0.5621], ["O", 0.3316, 0.69, 0.8071], ["O", 0.7951, 0.9519, 0.96], ["N", 0.2364, 0.7963, 0.5078], ["O", 0.9382, 0.0108, 0.787], ["O", 0.4981, 0.2838, 0.681], ["O", 0.4607, 0.4586, 0.9032], ["N", 0.6367, 0.3141, 0.7878], ["N", 0.0772, 0.9891, 0.7119], ["N", 0.6792, 0.0543, 0.6334], ["N", 0.3764, 0.3424, 0.8175], ["Hf", 0.6898, 0.1148, 0.5496], ["N", 0.3552, 0.8608, 0.9802], ["O", 0.7052, 0.637, 0.7232], ["Al", 0.2851, 0.8417, 0.8223], ["O", 0.4477, 0.8744, 0.822], ["Hf", 0.143, 0.6427, 0.5443], ["O", 0.4432, 0.8289, 0.6157], ["O", 0.2136, 0.5244, 0.8688], ["N", 0.2651, 0.2355, 0.7183], ["O", 0.493, 0.6944, 0.8798], ["O", 0.2053, 0.7824, 0.5902], ["Al", 0.3461, 0.3631, 0.9265], ["O", 0.5074, 0.6983, 0.9587], ["N", 0.072, 0.4303, 0.6799], ["O", 0.1857, 0.2251, 0.4823], ["O", 0.3731, 0.3743, 0.4646], ["Hf", 0.2608, 0.0407, 0.7296], ["O", 0.4486, 0.9271, 0.4853], ["O", 0.6213, 0.0383, 0.827], ["O", 0.7521, 0.3985, 0.676], ["O", 0.1273, 0.6156, 0.4729], ["O", 0.9453, 0.5187, 0.9036], ["Hf", 0.2873, 0.5113, 0.808], ["O", 0.2626, 0.5274, 0.5739], ["O", 0.6904, 0.2778, 0.5873], ["O", 0.8906, 0.7894, 0.7703], ["N", 0.1242, 0.4898, 0.7732], ["Al", 0.6845, 0.5555, 0.6721], ["O", 0.6236, 0.1249, 0.9855], ["N", 0.9934, 0.4311, 0.5077], ["O", 0.7485, 0.8265, 0.6062], ["Hf", 0.5523, 0.3994, 0.8463], ["O", 0.034, 0.0313, 0.4955], ["Hf", 0.8692, 0.9861, 0.622], ["Al", 0.117, 0.9226, 0.9085], ["Al", 0.5015, 0.7118, 0.8222], ["O", 0.3454, 0.4765, 0.7398], ["Al", 0.4106, 0.8544, 0.6783], ["O", 0.2604, 0.4564, 0.9595], ["N", 0.2934, 0.7188, 0.6723], ["O", 0.5557, 0.5102, 0.4956], ["Al", 0.0407, 0.8889, 0.7607], ["Hf", 0.2115, 0.5688, 0.7044], ["N", 0.7501, 0.5671, 0.5584], ["Hf", 0.1339, 0.4104, 0.6097], ["Hf", 0.6699, 0.2335, 0.6559], ["N", 0.6273, 0.1112, 0.4811], ["O", 0.827, 0.93, 0.6951], ["O", 0.5232, 0.9726, 0.9118], ["O", 0.9092, 0.1451, 0.6547], ["Hf", 0.0226, 0.2406, 0.5086], ["O", 0.5734, 0.8755, 0.6756], ["O", 0.8725, 0.8756, 0.464], ["O", 0.9297, 0.2747, 0.7436], ["Al", 0.9911, 0.1274, 0.8281], ["Al", 0.6714, 0.9864, 0.6986], ["O", 0.69, 0.514, 0.9549], ["O", 0.5355, 0.555, 0.8007], ["Hf", 0.1121, 0.9145, 0.5415], ["Al", 0.3377, 0.3074, 0.668], ["Al", 0.6857, 0.599, 0.7794], ["O", 0.9922, 0.7719, 0.5463], ["O", 0.3981, 0.9076, 0.736], ["Al", 0.5635, 0.5855, 0.9184], ["O", 0.2966, 0.4652, 0.6524], ["Al", 0.5027, 0.975, 0.7782], ["Al", 0.2727, 0.218, 0.8397], ["O", 0.6477, 0.9433, 0.7549], ["O", 0.2728, 0.0175, 0.5584], ["Hf", 0.8796, 0.7449, 0.6973], ["O", 0.5865, 0.2284, 0.8729], ["O", 0.848, 0.037, 0.5605], ["N", 0.0555, 0.7048, 0.7237], ["N", 0.8534, 0.2247, 0.8286], ["Hf", 0.4528, 0.2969, 0.7551], ["O", 0.2919, 0.9769, 0.6665], ["O", 0.8296, 0.5078, 0.7864], ["O", 0.6858, 0.7421, 0.4946], ["O", 0.193, 0.0245, 0.9494], ["O", 0.0658, 0.0629, 0.88], ["Hf", 0.1517, 0.8517, 0.6525], ["Al", 0.8399, 0.8491, 0.9188], ["O", 0.5454, 0.5754, 0.644], ["Hf", 0.1099, 0.3252, 0.7409], ["O", 0.0313, 0.2269, 0.9577], ["Al", 0.8142, 0.3361, 0.7843], ["Hf", 0.3949, 0.6341, 0.6156], ["O", 0.2362, 0.266, 0.8965], ["Al", 0.193, 0.1236, 0.5935], ["O", 0.3574, 0.0889, 0.8532], ["N", 0.841, 0.6067, 0.6536], ["O", 0.4774, 0.6916, 0.5532], ["Hf", 0.768, 0.8993, 0.8076], ["Hf", 0.9892, 0.6169, 0.7837], ["Hf", 0.8192, 0.3973, 0.5539], ["Al", 0.5088, 0.0816, 0.871], ["O", 0.082, 0.9996, 0.6054], ["O", 0.7616, 0.7124, 0.9175], ["O", 0.6661, 0.7406, 0.8094], ["O", 0.1841, 0.9185, 0.7876], ["O", 0.6757, 0.5153, 0.8738], ["Al", 0.6924, 0.1868, 0.8292], ["O", 0.0389, 0.5778, 0.5944], ["Hf", 0.4027, 0.8733, 0.5451]]}, "structure_after_r2scan": {"lattice_angstrom": [[10.88, 0.0, 0.0], [0.0, 10.88, 0.0], [0.0, 0.0, 30.261]], "sites_fractional": [["Si", 0.976, 0.9726, 0.4459], ["Si", 0.2744, 0.276, 0.4414], ["Si", 0.0256, 0.5015, 0.4568], ["Si", 0.226, 0.7335, 0.453], ["Si", 0.5307, 0.0149, 0.4515], ["Si", 0.7339, 0.2143, 0.4575], ["Si", 0.4858, 0.4668, 0.4507], ["Si", 0.7642, 0.7747, 0.4487], ["Si", 0.1302, 0.3853, 0.4011], ["Si", 0.3852, 0.1216, 0.406], ["Si", 0.1229, 0.8672, 0.4039], ["Si", 0.3805, 0.627, 0.4104], ["Si", 0.63, 0.3612, 0.4079], ["Si", 0.8748, 0.1267, 0.4057], ["Si", 0.6312, 0.881, 0.4021], ["Si", 0.877, 0.6172, 0.4117], ["Si", 0.0015, 0.2525, 0.3602], ["Si", 0.2522, 0.9996, 0.3612], ["Si", 0.9949, 0.7418, 0.3605], ["Si", 0.2568, 0.5109, 0.3591], ["Si", 0.5026, 0.248, 0.3594], ["Si", 0.7539, 0.0037, 0.3579], ["Si", 0.5003, 0.7516, 0.3611], ["Si", 0.7508, 0.4963, 0.3629], ["Si", 0.125, 0.125, 0.3146], ["Si", 0.375, 0.375, 0.3146], ["Si", 0.125, 0.625, 0.3146], ["Si", 0.375, 0.875, 0.3146], ["Si", 0.625, 0.125, 0.3146], ["Si", 0.875, 0.375, 0.3146], ["Si", 0.625, 0.625, 0.3146], ["Si", 0.875, 0.875, 0.3146], ["Si", 0.0, 0.0, 0.2696], ["Si", 0.25, 0.25, 0.2696], ["Si", 0.0, 0.5, 0.2696], ["Si", 0.25, 0.75, 0.2696], ["Si", 0.5, 0.0, 0.2696], ["Si", 0.75, 0.25, 0.2696], ["Si", 0.5, 0.5, 0.2696], ["Si", 0.75, 0.75, 0.2696], ["Si", 0.125, 0.375, 0.2247], ["Si", 0.375, 0.125, 0.2247], ["Si", 0.125, 0.875, 0.2247], ["Si", 0.375, 0.625, 0.2247], ["Si", 0.625, 0.375, 0.2247], ["Si", 0.875, 0.125, 0.2247], ["Si", 0.625, 0.875, 0.2247], ["Si", 0.875, 0.625, 0.2247], ["Si", 0.0, 0.25, 0.1798], ["Si", 0.25, 0.0, 0.1798], ["Si", 0.0, 0.75, 0.1798], ["Si", 0.25, 0.5, 0.1798], ["Si", 0.5, 0.25, 0.1798], ["Si", 0.75, 0.0, 0.1798], ["Si", 0.5, 0.75, 0.1798], ["Si", 0.75, 0.5, 0.1798], ["Si", 0.125, 0.125, 0.1348], ["Si", 0.375, 0.375, 0.1348], ["Si", 0.125, 0.625, 0.1348], ["Si", 0.375, 0.875, 0.1348], ["Si", 0.625, 0.125, 0.1348], ["Si", 0.875, 0.375, 0.1348], ["Si", 0.625, 0.625, 0.1348], ["Si", 0.875, 0.875, 0.1348], ["Si", 0.9982, 0.0013, 0.0883], ["Si", 0.249, 0.2516, 0.088], ["Si", 0.9942, 0.509, 0.0889], ["Si", 0.2458, 0.7529, 0.0904], ["Si", 0.498, 0.9992, 0.0901], ["Si", 0.7497, 0.2492, 0.0901], ["Si", 0.4989, 0.4977, 0.0896], ["Si", 0.7513, 0.7508, 0.0871], ["Si", 0.1169, 0.3809, 0.0458], ["Si", 0.3746, 0.1218, 0.043], ["Si", 0.1248, 0.8778, 0.0423], ["Si", 0.3659, 0.6213, 0.0473], ["Si", 0.6199, 0.3685, 0.0444], ["Si", 0.8718, 0.1249, 0.0434], ["Si", 0.6212, 0.8758, 0.0439], ["Si", 0.8773, 0.6342, 0.0366], ["Si", 0.977, 0.2745, 0.0011], ["Si", 0.2719, 0.9756, 0.9978], ["Si", 0.0331, 0.7481, 0.9887], ["Si", 0.2209, 0.5234, 0.0013], ["Si", 0.5215, 0.2191, 0.9984], ["Si", 0.7301, 0.0164, 0.9986], ["Si", 0.4706, 0.7629, 0.0053], ["Si", 0.7647, 0.4723, 0.0017], ["Hf", 0.9267, 0.1, 0.7138], ["N", 0.0223, 0.8066, 0.933], ["O", 0.4473, 0.2642, 0.9555], ["O", 0.2704, 0.2428, 0.621], ["O", 0.1046, 0.2367, 0.5664], ["Hf", 0.8744, 0.6855, 0.5881], ["O", 0.2571, 0.8427, 0.8806], ["O", 0.8485, 0.9081, 0.8651], ["Al", 0.6138, 0.9062, 0.6135], ["O", 0.1318, 0.632, 0.9751], ["Al", 0.9197, 0.4487, 0.657], ["O", 0.7358, 0.144, 0.7102], ["Al", 0.8127, 0.5565, 0.909], ["O", 0.4491, 0.119, 0.7624], ["O", 0.939, 0.3769, 0.6045], ["O", 0.8705, 0.3734, 0.9859], ["O", 0.146, 0.2092, 0.8054], ["O", 0.0623, 0.6942, 0.8368], ["O", 0.9821, 0.8162, 0.6393], ["N", 0.8142, 0.2484, 0.506], ["Al", 0.6201, 0.6256, 0.5247], ["Hf", 0.4325, 0.8343, 0.915], ["Al", 0.1485, 0.1655, 0.9218], ["Hf", 0.1061, 0.6239, 0.8967], ["O", 0.5699, 0.9718, 0.5605], ["O", 0.3499, 0.6915, 0.8059], ["O", 0.7986, 0.9494, 0.9583], ["N", 0.2423, 0.7953, 0.5057], ["O", 0.9535, 0.0166, 0.7873], ["O", 0.5095, 0.2815, 0.6781], ["O", 0.4782, 0.4641, 0.9015], ["N", 0.6521, 0.3156, 0.7859], ["N", 0.0916, 0.9858, 0.711], ["N", 0.6966, 0.058, 0.6293], ["N", 0.3932, 0.3428, 0.8159], ["Hf", 0.6993, 0.1155, 0.5484], ["N", 0.3673, 0.8615, 0.9794], ["O", 0.7202, 0.6372, 0.7217], ["Al", 0.3022, 0.8428, 0.8214], ["O", 0.4649, 0.8762, 0.8192], ["Hf", 0.154, 0.6427, 0.544], ["O", 0.4573, 0.8258, 0.6143], ["O", 0.2323, 0.5256, 0.8672], ["N", 0.277, 0.2338, 0.7166], ["O", 0.5139, 0.6993, 0.8784], ["O", 0.2185, 0.7803, 0.5887], ["Al", 0.3619, 0.369, 0.9253], ["O", 0.5189, 0.6986, 0.958], ["N", 0.085, 0.4266, 0.6774], ["O", 0.1813, 0.2233, 0.4788], ["O", 0.3727, 0.3723, 0.4642], ["Hf", 0.2762, 0.0395, 0.7272], ["O", 0.4543, 0.9236, 0.484], ["O", 0.6392, 0.0391, 0.8255], ["O", 0.7648, 0.3983, 0.6744], ["O", 0.1314, 0.6134, 0.4726], ["O", 0.9654, 0.5229, 0.9024], ["Hf", 0.3054, 0.5125, 0.8068], ["O", 0.2704, 0.5238, 0.5728], ["O", 0.6969, 0.2803, 0.5856], ["O", 0.9138, 0.7951, 0.769], ["N", 0.1432, 0.4903, 0.7717], ["Al", 0.6984, 0.5562, 0.6706], ["O", 0.6311, 0.1236, 0.9834], ["N", 0.9954, 0.426, 0.5059], ["O", 0.761, 0.8284, 0.6043], ["Hf", 0.5698, 0.4014, 0.8461], ["O", 0.0395, 0.0266, 0.4931], ["Hf", 0.8844, 0.9868, 0.619], ["Al", 0.1283, 0.9242, 0.9075], ["Al", 0.5201, 0.7145, 0.8208], ["O", 0.3645, 0.4733, 0.738], ["Al", 0.4245, 0.8535, 0.676], ["O", 0.272, 0.4619, 0.9572], ["N", 0.3077, 0.717, 0.6706], ["O", 0.5595, 0.5038, 0.4947], ["Al", 0.0539, 0.8991, 0.7624], ["Hf", 0.2282, 0.5654, 0.7023], ["N", 0.7572, 0.5685, 0.5565], ["Hf", 0.1429, 0.4055, 0.6075], ["Hf", 0.6797, 0.2368, 0.6529], ["N", 0.6311, 0.1095, 0.4799], ["O", 0.8417, 0.9313, 0.6927], ["O", 0.5338, 0.9729, 0.9099], ["O", 0.9318, 0.1429, 0.6527], ["Hf", 0.0233, 0.2342, 0.5078], ["O", 0.5851, 0.8848, 0.6731], ["O", 0.8719, 0.8751, 0.463], ["O", 0.9449, 0.2752, 0.742], ["Al", 0.0061, 0.1338, 0.8279], ["Al", 0.6876, 0.9882, 0.6968], ["O", 0.7046, 0.5108, 0.9533], ["O", 0.5524, 0.5566, 0.7998], ["Hf", 0.1216, 0.9146, 0.5385], ["Al", 0.3487, 0.3051, 0.6661], ["Al", 0.7026, 0.5988, 0.7777], ["O", 0.0023, 0.7734, 0.5457], ["O", 0.413, 0.9067, 0.7337], ["Al", 0.5866, 0.594, 0.9174], ["O", 0.3101, 0.4628, 0.6506], ["Al", 0.5187, 0.9752, 0.7753], ["Al", 0.2883, 0.2202, 0.8389], ["O", 0.6649, 0.9438, 0.7529], ["O", 0.2831, 0.0165, 0.5562], ["Hf", 0.8979, 0.7443, 0.695], ["O", 0.6007, 0.2288, 0.8707], ["O", 0.8621, 0.0415, 0.558], ["N", 0.069, 0.6923, 0.7192], ["N", 0.8677, 0.2288, 0.827], ["Hf", 0.4705, 0.2986, 0.7537], ["O", 0.3053, 0.9747, 0.6644], ["O", 0.8474, 0.5095, 0.784], ["O", 0.6852, 0.7389, 0.4916], ["O", 0.2058, 0.0244, 0.9484], ["O", 0.0809, 0.0663, 0.8789], ["Hf", 0.1655, 0.8491, 0.6508], ["Al", 0.8485, 0.8456, 0.9184], ["O", 0.5584, 0.5752, 0.6428], ["Hf", 0.1248, 0.325, 0.7403], ["O", 0.0456, 0.2277, 0.957], ["Al", 0.8297, 0.3382, 0.7824], ["Hf", 0.4075, 0.6309, 0.6139], ["O", 0.2532, 0.2669, 0.8956], ["Al", 0.2037, 0.1221, 0.5914], ["O", 0.3736, 0.0896, 0.8497], ["N", 0.8535, 0.607, 0.6513], ["O", 0.4837, 0.6871, 0.5516], ["Hf", 0.7849, 0.901, 0.8064], ["Hf", 0.0082, 0.6184, 0.7818], ["Hf", 0.8269, 0.3992, 0.5516], ["Al", 0.5236, 0.0814, 0.8689], ["O", 0.0946, 0.9976, 0.6035], ["O", 0.7684, 0.7078, 0.9163], ["O", 0.6855, 0.7412, 0.8071], ["O", 0.2003, 0.9195, 0.787], ["O", 0.6977, 0.5132, 0.8715], ["Al", 0.7079, 0.1887, 0.8274], ["O", 0.0459, 0.5744, 0.5916], ["Hf", 0.4127, 0.872, 0.5437]]}, "definitions": "The barrier for holes is the channel's valence edge less the insulator's, and that for electrons is the insulator's conduction edge less the channel's. By our own rule, the glass's valence edge passes over one filled level for every 20 anions, which in oxides usually puts it 0.2 to 0.7 eV under the highest, and with nitrogen can put it further. Its conduction edge passes over up to as many empty levels that are spread over fewer than ten atoms.", "run_times": ["r²SCAN and HSE06 on the channel's crystal in our DFT code (8 atoms): 26 s on 16 vCPUs (Intel Xeon).", "melt, quench and vibrations of the glass with PET-MAD, 6 runs (114 atoms): 3,104 to 4,281 s each on 4 vCPUs (AMD EPYC).", "r²SCAN relaxation of the glass in our DFT code, 6 runs (114 atoms): 205 to 747 s each on 16 vCPUs (Intel Xeon).", "levels of the glass in our DFT code, once with HSE06 and twice with dielectric-dependent PBE0, 6 runs (114 atoms): 409 to 640 s each on 16 vCPUs (AMD EPYC).", "melt and quench of the insulator on the channel with PET-MAD, 10 runs (227 atoms): 596 to 2,962 s each on 16 vCPUs (AMD EPYC, Intel Xeon).", "r²SCAN relaxation of the stack in our DFT code, 10 runs (227 atoms): 126 to 429 s each on 16 vCPUs (AMD EPYC, Intel Xeon)."]}